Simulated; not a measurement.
{"formula": "Y2NiAu", "space_group": "Amm2", "property": "orbital make-up of the electronic states", "method": {"name": "r²SCAN, with Löwdin's projections of the states", "program": "our DFT code", "known_error": "In our tests on 61 crystals, our DFT code and VASP agreed within 0.05 eV on a centre and 1 point on a share nine times in ten, but another choice of orbitals often changes a share by 10 to 60% of itself, and typically moves a centre by 0.1 eV, or by 0.3 for an early metal's d and 0.7 for a metal's p."}, "notes": ["Our DFT code projects the states on free atoms' orbitals, made orthogonal by Löwdin's method, and our own script averages over energy, so counts and shares are approximate.", "A shell's centre is the mean energy of the middle 80% of its filled states, over all its element's atoms, and its marks are the means around their 10% and 90% points. Its count includes its share of the bonds, so a formally empty shell has one too.", "Energies are from the Fermi level, and states are counted down to −12 eV, or −17 for Y 4d. A shell may have gaps between its marks, so its centre is a mean and needn't be a level. Weight in a distant band can pull a mark far out, and the centre too.", "Densities of states are of both spins, and are converged to about 5%, except beside narrow peaks and in dips. Those at the Fermi level are averaged over about 0.1 eV, so beside a steep edge they take in its tail.", "The rest of the states lies in shells that aren't named, such as most elements' outer s, or in no orbital, as between the atoms. Most metals' empty p shells aren't projected on, so their neighbours' counts and shares take in part of that weight.", "The d shell of Y is wide enough to take in part of the neighbours' states, so its weight in the filled states and at the Fermi level can be too high.", "These states are calculated without spin–orbit coupling, which would split Au 5d."], "structure": {"cell": {"a": 4.461, "b": 3.803, "c": 10.409}, "sites": [["Y", "2a", 0, 0, 0], ["Y", "2b", 0.5, 0, 0.2798], ["Ni", "2a", 0, 0, 0.7205], ["Au", "2b", 0.5, 0, 0.5641]], "relaxed_in": "r²SCAN", "starting_structure": "a calculated one from the Alexandria database"}, "values": {"filled_shells": {"Y 4d": {"electrons_per_atom": 2.1, "centre_eV": -2.11, "lower_mark_eV": -5.6, "upper_mark_eV": -0.3}, "Ni 3d": {"electrons_per_atom": 8.9, "centre_eV": -1.61, "lower_mark_eV": -2.1, "upper_mark_eV": -1.1}, "Au 5d": {"electrons_per_atom": 9.5, "centre_eV": -5.5, "lower_mark_eV": -5.8, "upper_mark_eV": -4.8}}, "states_at_the_fermi_level_per_eV_per_atom": 0.59, "mean_states_per_eV_per_atom_in_ranges_from_the_fermi_level": {"−1.5 to 0 eV": 0.98, "−0.3 to 0 eV": 0.63, "0 to 0.3 eV": 0.72, "0 to 1.5 eV": 0.87}, "shares_at_the_fermi_level_percent": {"Y 4d": 63, "Ni 3d": 11, "Au 5d": 2, "the rest": 25}, "states_at_the_fermi_level_per_eV_per_atom_of_its_element": {"Y 4d": 0.74, "Ni 3d": 0.26, "Au 5d": 0.047}}, "ground_state": {"method": "r²SCAN", "program": "our DFT code", "energy_above_hull_meV_per_atom": 26, "magnetic_order": "none"}, "notes_on_the_results": {"notes": ["Within 1.5 eV of the Fermi level the density of states, per eV and atom and averaged over about 0.1 eV, is highest (3.79) at the lower end of that range. Within 1.5 eV of the Fermi level it is lowest (0.56) at −0.90 eV."]}, "run_times": {"this_property": ["Our DFT code, r²SCAN single point with density of states (4 atoms, 800 k-points, 4,860-point k-mesh for the density of states): 39 s on 16 vCPUs (Intel Xeon)."]}}